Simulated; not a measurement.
{"step": "MoF5* → MoF4* + F*", "covered_by": "B*, 26 in the cell, or 23.2 a nm²", "face": "Mo(110)", "about": "Part of a network of reactions for the thermal atomic layer deposition of Mo on itself. The slab was cut from the crystal at rev-vdW-DF2's lattice (a = 3.149 Å), and is 6.7 Å thick, with its lowest 50% of atoms held. In rev-vdW-DF2's tests of this slab with Cl, CO and an adatom, a finer k-mesh than the energies' moved an energy of adsorption by up to 0.03 eV (1.5%), a wider cell (where the site was the same) by 0.02 eV (0.8%), and more held layers by 0.02 eV (0.9%), where the percentages are of those energies' mean size. ", "method": "Plane-wave PAW DFT in our DFT code. rev-vdW-DF2 made the structures and vibrations, from starts that learned potentials proposed, and r²SCAN+rVV10, optB88-vdW and RPBE are single points on those structures. optB88-vdW is close kin to rev-vdW-DF2, so their agreement shows little. RPBE has no dispersion, so it binds large fragments too weakly, to the slab and to each other. A star marks what is adsorbed. Energies are electronic, with no zero-point energy unless they say so. PET-MAD ran with D3 dispersion. The slab is Mo64, with its lowest 32 atoms held, in a cell of 1.12 nm² by 25 Å, with a dipole correction. Its k-mesh is 2×2 shifted for structures and 3×3 for energies, which are extrapolated from a Gaussian smearing of 0.2 eV. Each energy had a search for lower electronic states. rev-vdW-DF2's also tested for a magnet, and the other methods have spin only where it found one. In a bond or a structure the slab's atoms are marked (s) and the layer's (l), and z is from the slab's highest atom under the layer alone. Atoms count as bonded within 1.22 times the sum of their covalent radii plus 0.1 Å, and hollows of different stacking aren't told apart. Wavenumbers are with the slab held still, so by the reduced mass the stretch of a bond to one of its atoms is too low, by up to about half where that atom is much the lighter. The layer is held still too, so the stretch of a heavy atom's bond to one of its light atoms can be several times too low. The layer serves as the surface. Its atoms stay near their places in the lowest arrangement found in which all touch the slab, and none of the slab's moves by over about 1.8 Å. Each energy is taken against that layer alone. Whatever the equation names is added to the whole layer. Whether such a layer would form, or last at a process's temperature, isn't tested here. Each reactant and product is at its lowest found, in a cell of its own with the whole layer.", "the_layer_alone_in_rev-vdW-DF2": {"copies_by_their_bonds": {"B to 3 Mo": 22, "B to 4 Mo": 4}, "contacts_of_bonding_length_between_copies": {"B–B": 40}}, "search": "The learned potential PET-MAD began 18 scans and 40 guesses with the bonds half made, and refined the lowest. DFT tried 3 of its lowest paths, and a lower one may exist. Moves between sites are taken to be faster than the step.", "known_errors": ["Against 15 barriers of small molecules on Ru, Rh, Ir and NiAl, derived from measurements (three are those of functionals that match molecular beams, one of them RPBE), the mean absolute error was 0.41 eV (46% of the mean size) in rev-vdW-DF2, 0.50 (55%) in r²SCAN+rVV10, 0.35 (39%) in optB88-vdW and 0.16 (18%) in RPBE. On average rev-vdW-DF2 put the 7 from the gas 0.56 eV (77%) too low, the 5 splittings on the surface 0.29 eV (31%) too low and the 3 recombinations 0.28 eV (22%) too high. In rev-vdW-DF2, 29 differences between them of over 0.2 eV (0.87 on average) were 58% off, and 86% had the right sign. So rev-vdW-DF2 missed our pass mark (0.2 eV and 25%, with differences under 50% off and 85% right in sign). RPBE met it. Trends between faces are barely tested. No measured case had a halogen, a precursor or a large ligand, or was on Mo or a silicide.", "In all 26 whole reactions that were checked against tabulated enthalpies (of metal halides, carbonyls and RuO₄), all four methods put the way from the gaseous precursor to the film too far uphill, by a mean 1.6 to 1.9 eV a molecule (47% to 57% of the mean size). Their spread doesn't show this error, and how it's shared among the steps is unknown.", "That check is of clean faces. Among spectators only two values were checked, water's binding among O on Ru and CO's barrier to burning among O on Rh (with 0.44 of a layer, against the measured 0.5), and the mean absolute error was 0.18 eV (20% of the mean size) in rev-vdW-DF2, 0.33 (37%) in r²SCAN+rVV10, 0.18 (21%) in optB88-vdW and 0.27 (30%) in RPBE. These are too few for a pass.", "A lower arrangement may exist. A fragment that is no step's reactant has seldom had such a start.", "Of 161 random states and tops on covered faces, a search twice as long from another seed found one lower by over 0.1 eV for 29 (18%), by 1.12 eV at most, and only a higher one for 25. It found one for 1 of the 2 that had none.", "In 14 random cases with no spin in the narrower cells, VASP's r²SCAN+rVV10 gave the saddles' heights over their two ends within 0.008 eV of this program's on average (1.0% of their mean size), and 0.04 eV at worst."], "outcome": "The top is a saddle that was converged on DFT's forces, with a negative curvature along its mode. DFT relaxations from its two sides gave the structures before and after it. Those could stop at 0.05 eV/Å, so either may be a shelf and no true minimum.", "top_above_the_reactants_eV": {"covered": {"r²SCAN+rVV10": 0.11, "optB88-vdW": 0.02, "RPBE": 0.02}, "clean": {"rev-vdW-DF2": 0.09, "r²SCAN+rVV10": 0.08, "optB88-vdW": 0.09, "RPBE": 0.13}}, "top_above_the_free_molecule_eV": {"covered": {"RPBE": -0.91, "signs": "agree"}, "clean": {"rev-vdW-DF2": -3.91, "r²SCAN+rVV10": -4.44, "optB88-vdW": -3.99, "RPBE": -2.49}}, "top_above_the_products_eV": {"covered": {"r²SCAN+rVV10": 1.48, "optB88-vdW": 1.28, "RPBE": 1.42}, "clean": {"rev-vdW-DF2": 0.73, "r²SCAN+rVV10": 0.68, "optB88-vdW": 0.73, "RPBE": 0.57}}, "reaction_energy_eV": {"covered": {"rev-vdW-DF2": -1.3, "optB88-vdW": -1.25, "RPBE": -1.4, "signs": "agree"}, "clean": {"rev-vdW-DF2": -0.63, "r²SCAN+rVV10": -0.6, "optB88-vdW": -0.64, "RPBE": -0.44}}, "rise_of_the_top_from_the_clean_face_eV": {"r²SCAN+rVV10": 2.32, "optB88-vdW": 1.87, "RPBE": 1.58, "signs": "agree"}, "rates": {"about": "By transition-state theory, at kT/h over the highest in free energy of the top and the two sides, with no tunnelling, diffusion or count of equivalent paths. Where two fragments meet, a constant is per site, and is to be multiplied by both coverages. The adsorbate's atoms vibrate harmonically on a rigid slab, with imaginary modes and those under 50 cm⁻¹ raised to that, which understates the entropy of what is loosely bound. They leave out the layer's own vibrations and the entropy of its arrangements.", "°C": [200, 300, 400], "forward": {"rev-vdW-DF2_zero_point_change_to_the_top_eV": -0.02, "rev-vdW-DF2_prefactor_over_the_top_at_300_°C_per_s": "6.5e+12", "log10_rate_constant_per_s": {"rev-vdW-DF2": [12.3, 12.4, 12.5], "r²SCAN+rVV10": [11.8, 12.0, 12.2], "optB88-vdW": [12.7, 12.8, 12.8], "RPBE": [12.8, 12.8, 12.8], "range": [1.0, 0.8, 0.6], "range_without_RPBE": [0.9, 0.8, 0.6]}}, "backward": {"rev-vdW-DF2_zero_point_change_to_the_top_eV": -0.01, "rev-vdW-DF2_prefactor_over_the_top_at_300_°C_per_s": "2.9e+12", "log10_rate_constant_per_s": {"rev-vdW-DF2": [-2.1, 0.5, 2.3], "r²SCAN+rVV10": [-3.2, -0.5, 1.4], "optB88-vdW": [-1.1, 1.3, 2.9], "RPBE": [-2.6, 0.0, 1.9], "range": [2.1, 1.8, 1.5], "range_without_RPBE": [2.1, 1.8, 1.5]}}, "from_the_gas": {"about": "Of an ideal gas that is trapped at every collision, and then either leaves or takes this step, on 15 sites a nm².", "collisions_per_site_and_s_at_10_Pa": [5800.0, 5300.0, 4900.0], "log10_chance_per_collision": {"rev-vdW-DF2": [0.0, 0.0, 0.0], "r²SCAN+rVV10": [0.0, 0.0, 0.0], "optB88-vdW": [0.0, 0.0, 0.0], "RPBE": [0.0, -0.1, -0.4], "range": [0.0, 0.1, 0.4], "range_without_RPBE": [0.0, 0.0, 0.0]}}}, "in_rev-vdW-DF2": {"apart": {"MoF5*": "Mo to 6 B; F to 1 B (×2)", "MoF4*": "Mo to 6 B and 1 Mo; F to 1 B", "F*": "F to 1 B"}, "along_the_path": {"before": {"eV_against_the_top_on_the_structures_mesh": -0.08, "parting_Mo1–F5_Å": 2.49, "bonded": "Mo to 6 B; F to 1 B (×2)"}, "top": {"eV_against_the_top_on_the_structures_mesh": 0.0, "parting_Mo1–F5_Å": 3.05, "bonded": "Mo to 6 B; F to 1 B (×2)"}, "after": {"eV_against_the_top_on_the_structures_mesh": -0.48, "parting_Mo1–F5_Å": 4.17, "bonded": "Mo to 2 B; F to 1 B (×2)"}}, "at_the_top": {"bonds_to_the_slab_Å": {"Mo1–B(l)": [2.36, 2.4, 2.42, 2.45, 2.48, 2.65], "F6–B(l)": [1.48]}, "own_bonds_Å": {"Mo1–F2": 1.88, "Mo1–F3": 1.87, "Mo1–F4": 1.87, "Mo1–F6": 2.21}, "bader_charge_e": -1.02, "bader_charges_e": {"Mo1": 2.21, "F2": -0.55, "F3": -0.54, "F4": -0.54, "F5": -0.83, "F6": -0.76}, "work_function_eV": {"the_layer_alone": 5.95, "with_it": 6.47}, "wavenumbers_cm-1": "11 72 97 102 111 145 200 210 217 228 253 264 330 524 592 624 631 671", "structure_Å": "Mo1 0.00 0.00 3.29; F2 1.45 0.81 4.15; F3 0.27 -1.41 4.50; F4 -1.11 1.26 4.11; F5 2.33 -1.86 2.65; F6 -1.95 -1.04 3.25; B(l) 1.62 0.51 1.57; B(l) 0.23 1.52 1.50; B(l) -0.16 -2.00 1.55; B(l) -1.64 -1.04 1.81; B(l) 1.47 -1.28 1.75; B(l) -1.21 0.62 1.31"}}, "doubts": ["Some of these results are doubtful; see the notes after them."], "notes_on_the_results": {"doubts": ["In MoF5* one Mo–F bond is 2.49 Å, against another's 1.87, so that ligand has nearly left.", "In rev-vdW-DF2 4 of 5 starts of MoF5* on the clean face didn't stay as they were. The lowest of those became MoF4* + F*, 0.76 eV below the given state, which may be short-lived.", "On PET-MAD 55 of 64 starts of MoF5* on the clean face broke up, so it may split as it lands. Its state is only the lowest that stayed whole.", "In rev-vdW-DF2 1 of 5 starts of MoF4* didn't stay as they were. The lowest of those became MoF2* + 2 F*, 1.15 eV below the given state, which may be short-lived.", "In MoF4* one Mo–F bond is 2.52 Å, against another's 1.88, so that ligand has nearly left.", "On a rigid slab the saddle has no imaginary mode, so its lowest one is left out of the rates."]}, "run_times": ["a search for a fragment's layers with the learned potential PET-MAD (90 atoms): 1,291 s on 16 vCPUs (AMD EPYC).", "anneals by molecular dynamics, and relaxations with a learned potential, and not DFT (90 atoms): 108 s on one shared H100.", "relaxations with a learned potential, and not DFT (90 atoms): 1 s on one shared H100.", "rev-vdW-DF2 relaxation of a slab in our DFT code, 5 runs (90 atoms): 45 to 136 s each on 16 vCPUs (AMD EPYC, Intel Xeon).", "rev-vdW-DF2 single point on a slab in our DFT code, with a search for lower electronic states, 4 runs (90 to 96 atoms): 34 to 626 s each on 16 vCPUs (AMD EPYC, Intel Xeon).", "a search for a fragment's poses with the learned potential PET-MAD (96 atoms): 1,015 s on 16 vCPUs (AMD EPYC).", "a search for a step's saddles with the learned potential PET-MAD (96 atoms): 1,048 s on 16 vCPUs (Intel Xeon).", "rev-vdW-DF2 search for a saddle and its ends in our DFT code, with the learned potential PET-MAD choosing the steps (96 atoms): 1,452 s on 16 vCPUs (AMD EPYC).", "r²SCAN+rVV10 single point on a slab in our DFT code, with a search for lower electronic states, 2 runs (90 to 96 atoms): 268 to 1,142 s each on 16 vCPUs (Intel Xeon).", "optB88-vdW single point on a slab in our DFT code, with a search for lower electronic states, 2 runs (90 to 96 atoms): 50 to 79 s each on 16 vCPUs (AMD EPYC, Intel Xeon).", "RPBE single point on a slab in our DFT code, with a search for lower electronic states, 2 runs (90 to 96 atoms): 146 to 204 s each on 16 vCPUs (Intel Xeon).", "rev-vdW-DF2 force constants of an adsorbate by finite differences in our DFT code (96 atoms): 2,299 s on 16 vCPUs (Intel Xeon)."]}